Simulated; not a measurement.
{"capacitor": "A film of tetragonal (P4mm) BaTiO₃ (001), 17 cation planes thick, ending in BaO, at the polar bulk's lattice, between TiC(001) electrodes", "model": "It's a periodic stack at 0 K, which starts as one domain with abrupt, coherent interfaces, though the search may move their outermost anions. One slab of the electrode joins the film's top to the next image's bottom, which shorts the capacitor. The cell's area is 15.7 Å², each plane has 1 of the film's cations, and the electrodes are strained onto it. All but three planes at each face of the film move sideways as one, so in its middle the octahedra can't tilt, nor the film polarise in its plane. Each electrode is centred on the fourfold axis of a simple perovskite's cell, and the stack is held to whatever symmetry it has.", "method": "Plane-wave PAW DFT in VASP 6.6.1 at 520 eV, with 6 irreducible k-points, Gaussian smearing of 0.15 eV and no spin. For each face the learned potential PET-MAD proposed structures, from the registries that keep a simple perovskite's fourfold axis, at one orientation of the electrode. The whole stack's atoms and its third cell vector were then relaxed in r²SCAN+rVV10, with PET-MAD proposing the steps. Every other method is a single point on that structure. A barrier is the distance from the Fermi level to the film's band edge, extrapolated to its outermost cations along the straight line of the electrostatic potential at its middle's atoms, whose slope is the field. In a polar (001) fluorite that line is fitted with a tail from each face, which falls to 31% a plane, so its field is the one that the middle would have without the faces' distortions. r²SCAN+rVV10's edges are those of a crystal that repeats the film's middle, on a Γ-centred mesh and without spin–orbit coupling. Each other method's edges are those, moved by its difference from r²SCAN+rVV10 in the bulk. r²SCAN+rVV10, PBEsol, LDA and RPBE, whose gaps are too small, are each self-consistent in the whole stack, as is TASK, whose gap is wider. The values with HSE06's edges keep r²SCAN+rVV10's potential and Fermi level in the stack. Here HSE06 is also self-consistent in the whole stack, electrode included, on a coarser mesh of 3 irreducible k-points, of 4×4, with its exact exchange on 2×2. Its difference from r²SCAN+rVV10 on that mesh is added to r²SCAN+rVV10's values on the usual one. A hybrid isn't reliable in metals, so neither HSE06 value is a reference for the other. As a second code, Quantum ESPRESSO 7.5 repeats PBEsol on the same structure and k-points, with PseudoDojo's norm-conserving pseudopotentials at 84 Ry.", "known_errors": "These ideal interfaces miss our marks against measured ones, which are rough, oxidised and full of defects. Our 52 barriers with HSE06's edges are a mean of 0.6 eV (28%) off, counting three that we couldn't calculate as wholly wrong, and their changes between electrodes 0.47 eV (94%), with 71% of signs right. In GaN the Fermi level always came out too near the valence band, by up to 1.2 eV. In our own tests, HSE06 in the whole stack differed from its edges alone by a mean of 0.15 eV, and by up to 0.7 (25%). An electrode twice as thick moved two stacks' barriers by up to 0.07 eV (3%), and Quantum ESPRESSO matched VASP's PBEsol barriers to a mean of 0.01 eV (under 1%). Faces of nearly the same energy can have very different barriers, and the search can miss a lower one. Between HfO₂, Hf₀.₅Zr₀.₅O₂ and ZrO₂ on one electrode, beyond the usual shift between those films, 30% of the barriers differed by over 0.25 eV (14% of their mean), and the worst by 2.5 eV, which can reverse the change on switching. So such a difference may come from the face that was found, and not from the film or electrode.", "numerical_checks": "The relaxation took 6 DFT points, and left a largest force of 0.042 eV/Å. A single point with spin ended with no moment over 0.05 µB. A finer k-mesh moves PBEsol's barriers by up to 0.090 eV (4.9% of its gap), and the voltage across the film from 0.215 to 0.181 V (by 16%).", "doubts": ["The electrode is strained by up to 8.2%.", "Some of these results are doubtful; see the notes after them."], "the_film's_bulk": {"lattice": "stress-free", "atoms_in_its_cell": 5, "that_cell's_r²SCAN+rVV10_edges_A": [3.965, 3.965, 4.061], "angles_deg": [90.0, 90.0, 90.0], "gaps_eV": {"r²SCAN+rVV10": 2.23, "PBEsol": 1.83, "LDA": 1.78, "RPBE": 1.91, "TASK": 2.62, "HSE06": 3.33}, "the_polar_phase's_r²SCAN+rVV10_polarisation_across_the_film_uC_per_cm2": 34.4, "its_PBEsol_optical_permittivity": 5.65}, "the_electrodes": {"crystal": "rock-salt TiC", "face": "TiC(001)", "r²SCAN+rVV10_bulk_a_b_c_A": [4.319, 4.319, 4.319], "principal_strains_to_fit_the_film_percent": [-8.2, -8.2], "atomic_planes": 5, "atoms_in_its_first_plane": {"Ti": 2, "C": 2}}, "outcome_polarised_upwards": "It stays polar, with 105% of the bulk's polarisation across its middle.", "upward_field_in_the_film_MV_per_cm": {"HSE06 in the whole stack": 2.1}, "barriers_on_the_coarser_mesh_eV": {"r²SCAN+rVV10": {"for_electrons": [-0.34, -0.08]}, "HSE06": {"for_electrons": [-0.26, 0.36]}}, "notes_on_the_results": {"doubts": ["In this stack, in r²SCAN+rVV10 a band edge at a face is past the Fermi level, so carriers have spilled into the film and fill its middle. ", "The whole stack's exact exchange is on a halved mesh. "]}, "run_times": ["search for an interface's structure with the learned potential PET-MAD, 2 runs (37 atoms): 27 to 32 s each on 8 vCPUs (Intel Xeon).", "first relaxation of a capacitor with the learned potential PET-MAD (62 atoms): 13 s on 8 vCPUs (Intel Xeon).", "PBEsol single points of a capacitor, and of a crystal that repeats its film's middle, in Quantum ESPRESSO (62 atoms): 962 s on 32 vCPUs (AMD EPYC)."]}